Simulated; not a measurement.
{"formula": "RbGa3", "space_group": "I-4m2", "property": "band gap", "method": {"name": "HSE06, without phonons or spin–orbit coupling, but for the values that name the coupling", "program": "dft"}, "notes": ["HSE06's band edges were sought on its k-mesh, at points where the ground state's bands lie at or near their edges, and where its own levels pointed to a narrower gap. So a place that symmetry doesn't fix is usually taken from those bands, and is only rough.", "Coordinates of k are in the reciprocal axes of the conventional cell."], "structure": {"cell": {"a": 6.296, "c": 14.94}, "sites": [["Rb", "2a", 0, 0, 0], ["Rb", "4f", 0, 0.5, 0.1278], ["Ga", "2b", 0, 0, 0.5], ["Ga", "8i", 0.2071, 0, 0.2236], ["Ga", "8i", 0.3068, 0, 0.3911]], "relaxed_in": "r²SCAN", "starting_structure": "a calculated one from the Materials Project"}, "values": {"band_gap_eV": 0.57, "gap_type": "indirect", "valence_top_at": "near k = (0.38, 0.38, 0)", "conduction_bottom_at": "zone-boundary point k = (0.5, 0.5, 0)", "least_direct_gap_eV": 0.78, "least_direct_gap_at": "near k = (0.4, 0.4, 0)", "band_gap_with_spin_orbit_eV": 0.57}, "ground_state": {"method": "r²SCAN", "program": "dft", "energy_above_hull_meV_per_atom": 0, "band_gap_eV": 0.43, "magnetic_order": "none"}, "notes_on_the_results": {"notes": ["At their nearest, the two edges' k-points lie 0.17 Å⁻¹ apart.", "Spin–orbit coupling doesn't change the gap in r²SCAN on this structure, and so is taken not to change HSE06's."], "on_the_method": {"known_error": "In our tests on 27 semiconductors to which it gave under 1 eV, HSE06 missed the measured gap by 0.2 eV on average."}}, "run_times": {"this_property": ["HSE06 single point with band energies (12 atoms, 75 k-points, bands at 9 k-points): 64 s on 16 vCPUs (AMD EPYC).", "r²SCAN+SOC single point with band energies (12 atoms, 75 k-points, with a search for the band edges over many further k-points): 41 s on 16 vCPUs (AMD EPYC).", "Together these used 28 vCPU-minutes.", "Of these, the runs added for a study of the band edges with spin–orbit coupling (methods run: r²SCAN+SOC) used 11 vCPU-minutes.", "A calculation may also rest on runs that weren't added for it."]}}